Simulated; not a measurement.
{"formula": "YIrSi2", "space_group": "Cmcm", "property": "optical response and colour of a metal", "method": {"name": "r²SCAN", "program": "dft", "known_error": "In our tests on 21 metals, its reflectance near 633 nm missed the measured one by 4 percentage points in the median, but by 19 to 28 in copper, TiN and AuAl₂, and in an earlier test by 38 in VN."}, "notes": ["The spectrum is that of independent particles, without local fields or spin–orbit coupling. The free electrons' damping isn't calculated, but taken as 0.1 eV. The transitions between bands are smeared by 0.1 eV, and their lifetimes, which would smooth peaks and dips, are left out.", "A reflectance is a flat surface's at normal incidence, and the colour is that of its mirror reflection in daylight. They and ε are means over polarisations. The film is free-standing and has that mean ε, and the sunlight is AM1.5G. The sphere is far smaller than the wavelength, and a value for a range is a mean over photon energy.", "The lowest plasmon is taken as the first energy at which ε₁ rises through zero with an ε₂ under 2, or under 5 if that zero is sharp. The strongest peak of energy loss can lie far higher. Over 8 eV ε₁ often grazes zero, so the plasmon can be many eV wide, and another zero could have counted. Its energy hasn't been tested against measurement."], "caution": "The crystal's structure or ground state is in some doubt; see the notes after the results.", "values": {"unscreened_plasma_energy_of_free_electrons_eV": 5.16, "least_unscreened_plasma_energy_over_polarisations_eV": 2.9, "polarisation_of_plasmon_and_onset": "along c", "lowest_plasmon_eV": 18.32, "interband_onset_eV": null, "reflectance_percent": {"450 nm": 42, "550 nm": 54, "633 nm": 55, "650 nm": 55}, "permittivity_at_633_nm": {"ε1": -2.9, "ε2": 15}, "interband_ε2": {"0.5 eV": 48, "0.75 eV": 35, "1 eV": 25, "1.25 eV": 18, "1.5 eV": 15, "2 eV": 14, "3 eV": 9.7, "5 eV": 8.0}, "plasmonic_quality_−ε1/ε2_at_633_nm": 0.2, "colour_CIELAB": {"L*": 78, "a*": -3, "b*": 11, "C*": 11}, "sunlight_absorbed_by_an_opaque_piece_percent": 41, "daylight_through_a_10_nm_film_percent": 33, "width_of_hyperbolic_range_eV": 0.0, "absorption_of_a_small_sphere_in_water_um2_per_um3": {"400 to 700 nm": 21, "700 to 1350 nm": 6.6}, "mean_interband_ε2_from_800_to_2500_nm": 27}, "structure": {"cell": {"a": 4.118, "b": 16.686, "c": 4.166}, "sites": [["Y", "4c", 0, 0.1053, 0.25], ["Ir", "4c", 0, 0.3237, 0.25], ["Si", "4c", 0, 0.463, 0.25], ["Si", "4c", 0, 0.7488, 0.25]], "relaxed_in": "r²SCAN", "starting_structure": "a calculated one from the Alexandria database"}, "ground_state": {"method": "r²SCAN", "program": "dft", "energy_above_hull_meV_per_atom": 25, "magnetic_order": "none"}, "notes_on_the_results": {"notes": ["The free electrons' plasma energy is 5.16 eV (5.7 along a, 2.9 along b and 6.2 along c). The plasmon is given for light polarised along c, where the crystal conducts best. That polarisation's ε₁ first rises through zero at 3.18 eV, but with an ε₂ of 7.6 that is too damped to count as a plasmon. The lowest zero that is sharp, or has little loss, is the plasmon at 18.32 eV.", "For light polarised along c, the ε₂ of the transitions between bands is already over 1 at 0.3 eV, the lowest energy that is looked at, so no onset is given. A clear window, in which it stays under 1 just above the plasmon, is looked for only where the plasmon lies under 5 eV.", "At 633 nm, by axis, ε is −0.08 + 15i along a, 2.9 + 16i along b and −12 + 13i along c. Depending on the polarisation, it reflects 49% along a, 47% along b and 69% along c, a contrast of 22 points.", "The absorption of a small sphere of it in water has no strong, clear peak between 0.5 and 5 eV, but rises to 55 μm² per μm³ by 5 eV. The sphere's plasmon needs ε₁ near −3.5 and a small ε₂.", "From 4.46 eV to 7.82 eV, ε₁ is negative for one polarisation and positive for another, and that is the widest of several such stretches. But to count as hyperbolic it has to be larger in size than ε₂ in both, and no such range is 0.05 eV wide. Within that stretch it comes nearest at 6.32 eV, where ε is 1.2 + 7.7i along a, −1.7 + 7.2i along b and 1.6 + 6.9i along c.", "The remaining notes are on the crystal's structure and ground state.", "Another structure of this formula, one built by analogy with a form of YIrGe₂, in space group Immm, lies 8 meV per atom below the crystal."]}, "run_times": {"this_property": ["r²SCAN single point with independent-particle optics (8 atoms, 540 k-points, 270-point k-mesh for the optics, 101 bands, k·p interpolation between the k-points): 49 s on 4 vCPUs (Intel Xeon)."]}}